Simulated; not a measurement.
{"material": "amorphous Hf₆₅Ti₁₉La₁₆ oxide", "nominal_atomic_percent": {"Hf": 22.26, "La": 5.48, "O": 65.75, "Ti": 6.51}, "how_its_cells_were_made": "The learned potential PET-MAD-S 1.6 cooled 6 melts of about 99 atoms (starting temperature 4300 to 4500 K) at 94 to 99 K/ps, with its pressure corrected to DFT's, to 45% of their starting temperature, and then to 300 K in a few ps. VASP, in r²SCAN+rVV10 without spin, then relaxed each glass's atoms and volume at 0 K. Springs kept the hot anions from pairing. So fast a quench leaves more disorder than a real glass has, and the composition may really crystallise or unmix.", "cell": "Number 3 of 6. One cell's values scatter about the glass's.", "atoms_in_the_cell": {"Hf": 23, "La": 4, "O": 66, "Ti": 7}, "structure": {"method": "A learned potential's quench, last relaxed in r²SCAN+rVV10 by our DFT code.", "cubic_cell_side_angstrom": 10.786, "positions_angstrom": {"Hf": [[2.93, 6.22, 6.97], [8.64, 8.79, 7.29], [9.05, 3.77, 9.2], [8.11, 6.7, 10.06], [1.14, 0.45, 2.04], [0.55, 9.32, 4.82], [10.19, 7.51, 2.02], [7.88, 10.4, 2.02], [3.1, 0.62, 4.86], [4.56, 1.41, 8.42], [0.68, 6.9, 9.37], [4.76, 0.28, 1.57], [4.21, 3.64, 5.31], [10.36, 9.77, 10.09], [7.33, 0.38, 9.67], [9.26, 3.75, 1.75], [3.01, 3.46, 1.95], [0.92, 2.14, 9.96], [7.98, 7.74, 4.48], [4.23, 7.97, 4.76], [10.56, 0.81, 7.16], [2.36, 8.29, 1.27], [5.92, 5.0, 7.65]], "La": [[8.93, 4.5, 5.7], [6.1, 3.4, 0.5], [6.43, 0.48, 5.51], [5.17, 8.25, 8.99]], "O": [[3.64, 10.29, 8.18], [8.79, 7.06, 6.28], [10.49, 8.54, 8.31], [1.83, 5.27, 8.62], [4.63, 3.88, 3.35], [6.43, 0.87, 7.87], [4.67, 7.13, 6.63], [7.74, 4.1, 7.69], [1.98, 1.84, 3.4], [2.4, 2.7, 5.58], [1.68, 2.32, 1.03], [1.42, 6.74, 0.38], [0.6, 4.98, 5.38], [4.39, 5.94, 8.91], [10.11, 7.88, 4.16], [7.85, 2.31, 9.93], [7.34, 3.83, 2.51], [7.96, 5.75, 4.06], [10.45, 2.62, 8.27], [10.34, 3.44, 0.01], [2.09, 7.63, 5.39], [9.79, 5.74, 8.99], [5.97, 7.25, 3.92], [1.56, 9.03, 10.0], [10.08, 3.34, 3.56], [9.77, 7.76, 10.68], [3.87, 4.4, 7.14], [5.98, 9.49, 2.17], [9.82, 5.6, 1.95], [9.04, 1.57, 2.16], [10.63, 2.02, 5.52], [7.36, 9.09, 8.82], [5.24, 3.42, 8.96], [0.42, 9.27, 1.49], [3.3, 5.59, 4.96], [0.11, 0.68, 0.26], [6.66, 7.6, 0.25], [4.59, 0.85, 3.57], [4.32, 2.16, 1.24], [5.71, 5.77, 1.84], [6.68, 0.95, 1.12], [1.77, 4.48, 3.2], [2.85, 10.41, 1.28], [6.03, 4.57, 5.59], [2.8, 2.5, 9.13], [4.49, 1.73, 6.29], [9.18, 0.07, 8.51], [6.93, 6.53, 8.47], [5.22, 0.32, 10.04], [8.06, 2.25, 5.17], [1.3, 7.23, 2.84], [2.14, 9.98, 3.75], [4.32, 9.8, 5.41], [8.0, 4.84, 10.76], [8.58, 10.13, 0.18], [8.37, 8.36, 2.48], [8.05, 10.77, 3.95], [7.2, 9.03, 5.86], [10.63, 0.07, 3.65], [0.98, 0.37, 8.75], [3.48, 4.49, 0.31], [4.19, 8.11, 0.35], [9.78, 10.03, 6.07], [1.52, 10.47, 6.37], [3.77, 7.85, 2.77], [2.24, 7.76, 8.05]], "Ti": [[1.0, 3.2, 4.52], [9.26, 1.47, 4.02], [6.3, 5.09, 3.41], [5.46, 7.67, 1.7], [3.39, 4.39, 9.29], [2.02, 9.62, 8.19], [1.59, 6.07, 4.22]]}}, "density": {"method": "The volume that VASP's r²SCAN+rVV10 gave after the learned potential's quench.", "known_error": "It was 4% from the measured density (root mean square) in 45 oxide glasses and dense films.", "g_per_cm3": 8.01}, "thermal_conductivity": {"method": "Calculated by the harmonic theory of Allen and Feldman, in r²SCAN+rVV10 without spin, by our plane-wave PAW DFT code. That relaxed the cell's atoms again at its volume, to 0.003 eV/Å, and found its force constants by perturbation theory, at 500 eV and Γ. They were interpolated to 4×4×4 wavevectors, with the long-ranged forces of the Born charges. A mode's diffusivity sums its couplings to the others by the heat flux, and we gave that sum's delta function a Gaussian's standard deviation of 1.1 meV, which is four spacings of the lower half of the modes. The modes have Bose–Einstein statistics, and the structure is frozen at every temperature. Anharmonicity, the long free paths of sound waves, any electrons' heat and a film's interfaces are left out.", "known_error": "It usually reads low, and it failed its check on films. For about 55 bulk oxide glasses at room temperature, it gave a median 0.8 of the measured value, and 0.65 to 1.1 for eight in ten. About a quarter of those were measured as diffusivities, which we multiplied by our own heat capacities. For 19 oxide and nitride films the median was 0.8 too, but that range was 0.5 to 1.6, and it predicted the changes between one laboratory's films no better than assuming none. In–Zn and In–Ga–Zn oxides read 0.45 to 0.75, and no oxide of Hf or Zr could be checked. Other temperatures are nearly unchecked, and the cold values can be much lower still, as Si₃N₄'s was at 100 K.", "at_300_k_w_per_m_k": 0.844, "along_x_y_and_z_at_300_k_w_per_m_k": [0.889, 0.831, 0.811], "by_temperature_w_per_m_k": {"100 K": 0.41, "150 K": 0.571, "200 K": 0.693, "250 K": 0.781, "300 K": 0.844, "400 K": 0.922, "500 K": 0.966, "600 K": 0.992}}, "dielectric_response": {"method": "Perturbation theory in r²SCAN+rVV10 by our DFT code, on a shifted 2×2×2 mesh, with the ions' part from the harmonic modes at Γ. One soft mode can dominate that part in a cell.", "known_error": "These weren't themselves checked against measurements. In 356 oxide cells both constants were a median 2% above those of a method in VASP, whose static constant erred by about 25% against measured oxides. That one was 1.6 to 1.8 times too high for five of nine films with much La or Zr, and only 0.4 to 0.6 of the four highest measured constants, those of Nb₂O₅, SrTa₂O₆, LaLuO₃ and a bismuth borate.", "electronic_dielectric_constant": 4.58, "static_dielectric_constant": 22.6, "mean_born_charges_e": {"Hf": 5.07, "La": 4.38, "O": -2.54, "Ti": 4.82}}, "run_times": ["r²SCAN+rVV10 relaxation, perturbation theory with a field and Allen–Feldman sums in our DFT code (100 atoms): 880 s on 16 vCPUs (AMD EPYC)."]}